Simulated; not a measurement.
{"material": "amorphous Al₇₆Si₁₂Zr₁₂ oxide", "family": "optical oxide films and glasses", "design": {"base": "Al", "second": "Si", "second_percent": 12, "third": "Zr", "third_percent": 12, "fourth": null, "fourth_percent": 0}, "nominal_atomic_percent": {"Al": 29.01, "O": 61.83, "Si": 4.58, "Zr": 4.58}, "method": "One cell of this glass, which learned potentials quenched from the melt and DFT then relaxed. One cell's values scatter about the glass's. Springs kept the hot anions from pairing. So fast a quench leaves more disorder than a real glass has, and the composition may really crystallise or unmix. VASP then calculated the cells in r²SCAN+rVV10 at one k-point, without spin. A cell counts as relaxed if no force is over 0.15 eV/Å. A learned potential proposes how the ions follow a strain or a field, and directions in which it slides are pinned. That can leave one cell's modulus a fifth too high. The moduli are Voigt's averages, an upper bound. Neighbours are counted within 1.32 times the cation's usual distance to its three nearest anions, and their means are over the cations. The mean bond length averages each kind of bond's median. The formation energy is from the elements' crystals and molecules, whose runs had their own cutoff and k-meshes, with no correction. The electrons' responses are plain r²SCAN's. The spectrum is of independent electrons on a finer mesh, with the empty bands raised by HSE06's shift. Tauc's line is fitted where α is 30,000 to 200,000 per cm, and no gap is given where it ends well below the cells' lowest transitions. The index is at 633 nm, from ε∞ in a finite field, with that spectrum's dispersion.", "check_against_measurements": {"summary": "Against measurements on dense films and bulk glasses of oxides and oxynitrides, this method's mean error, and its root-mean-square error in a change, were: density 1% low and 5% (45 cases); Young's modulus 18% low and 21% (29 cases); index 1% high and 3% (34 cases); dielectric constant κ 3% low and 37% (76 cases); Tauc gap 13% low and 23% (31 cases, and 1 with no value). Over amorphous materials of all sorts, they were 1% high and 2% for 50 bond lengths, and 1% high and 13% for 53 coordination numbers. No formation energy or thermal conductivity was compared.", "properties": {"density": {"bar": "met", "least_change_taken_as_resolved": "12%"}, "Young's modulus": {"bar": "missed, with an error in a change of 21% (23% among films), against a bar of 11% and 64% for predicting no change", "least_change_taken_as_resolved": "26%"}, "refractive index": {"bar": "missed, with an error in a change of 4.1% among films, against a bar of 3.5% and 19% for predicting no change", "least_change_taken_as_resolved": "7%"}, "dielectric constant κ": {"bar": "missed, with an error in a change of 37% (45% among films), against a bar of 15% and 90% for predicting no change", "least_change_taken_as_resolved": "57%"}, "Tauc gap": {"bar": "missed, with an error in a change of 23%, against a bar of 9% and 39% for predicting no change", "least_change_taken_as_resolved": "26%"}, "mean bond length": {"bar": "missed, with an error in a change of 2.7% among films, against a bar of 2% and 22% for predicting no change", "least_change_taken_as_resolved": "4%"}, "mean coordination number": {"bar": "missed, with an error in a change of 13% (15% among films), against a bar of 10% and 69% for predicting no change", "least_change_taken_as_resolved": "17%"}}}, "atoms_in_the_cell": {"Al": 30, "O": 63, "Si": 5, "Zr": 4}, "density_g_per_cm3": 3.349, "youngs_modulus_gpa": 143.62, "mean_coordination": 4.769, "mean_bond_length_angstrom": 1.841, "formation_energy_ev_per_atom": -3.213, "bulk_modulus_gpa": 98.777, "shear_modulus_gpa": 57.097, "failures": [], "structure_from_the_learned_potential": {"cubic_cell_side_angstrom": 10.581, "positions_angstrom": {"Al": [[1.445, 10.471, 1.135], [2.436, 3.708, 8.871], [7.855, 4.913, 4.274], [7.907, 0.28, 4.468], [2.83, 5.398, 6.382], [0.889, 6.648, 7.946], [3.973, 4.626, 0.886], [7.77, 3.888, 7.674], [0.024, 9.002, 9.044], [1.513, 0.743, 8.789], [4.477, 4.443, 3.771], [5.47, 1.593, 4.865], [8.55, 5.763, 0.92], [10.3, 4.445, 2.378], [3.313, 7.07, 1.323], [10.466, 2.329, 4.395], [10.417, 3.666, 9.445], [4.301, 9.227, 5.365], [4.003, 1.781, 0.282], [2.337, 2.688, 2.419], [2.004, 5.697, 3.134], [7.387, 8.045, 5.417], [6.278, 1.342, 1.793], [10.42, 4.133, 6.325], [7.498, 2.632, 10.33], [1.151, 6.105, 0.153], [9.778, 7.13, 3.569], [4.223, 7.357, 7.848], [6.29, 5.839, 6.846], [9.538, 1.656, 1.281]], "O": [[3.527, 3.396, 10.203], [3.402, 0.699, 9.575], [3.79, 5.785, 2.466], [4.192, 0.41, 5.113], [1.166, 2.451, 9.085], [10.223, 5.109, 0.593], [2.626, 6.725, 7.717], [9.404, 2.559, 10.359], [4.16, 9.096, 7.271], [7.682, 6.726, 10.186], [5.493, 7.058, 9.067], [1.257, 9.987, 10.007], [2.701, 0.613, 7.403], [2.895, 5.087, 4.617], [0.585, 7.347, 9.602], [1.457, 10.401, 5.173], [0.213, 8.443, 4.272], [9.159, 7.406, 1.868], [1.713, 2.142, 3.934], [0.709, 2.612, 6.08], [4.372, 2.937, 4.946], [6.459, 4.893, 8.374], [6.152, 4.779, 3.894], [9.428, 3.84, 4.864], [7.848, 1.211, 1.022], [2.954, 5.901, 0.033], [10.257, 0.08, 1.383], [8.317, 6.758, 4.553], [8.389, 9.46, 5.573], [0.87, 5.518, 6.529], [7.171, 7.382, 7.084], [5.197, 9.706, 9.366], [1.936, 9.66, 2.558], [2.972, 3.757, 7.193], [7.386, 4.645, 6.14], [6.702, 9.044, 0.545], [0.253, 5.729, 3.572], [7.43, 10.24, 7.999], [7.655, 4.407, 10.426], [8.982, 9.03, 9.781], [5.469, 5.391, 0.505], [4.02, 3.302, 2.263], [6.552, 1.382, 3.509], [1.551, 4.222, 2.109], [4.628, 6.172, 6.533], [6.946, 1.277, 5.907], [0.055, 0.033, 7.944], [7.38, 2.3, 8.414], [5.186, 1.088, 7.683], [9.494, 4.026, 7.903], [1.118, 4.926, 9.159], [4.048, 8.509, 0.886], [4.916, 0.311, 1.281], [5.859, 8.668, 4.956], [10.084, 2.651, 2.588], [0.038, 8.163, 7.355], [2.964, 8.359, 4.604], [1.606, 6.964, 1.795], [2.352, 1.445, 1.188], [5.804, 2.378, 0.383], [9.531, 0.908, 4.778], [8.541, 4.918, 2.521], [7.962, 9.849, 3.018]], "Si": [[4.112, 10.566, 8.238], [6.444, 5.643, 9.872], [6.787, 1.015, 7.521], [1.696, 9.202, 4.054], [5.149, 9.519, 0.427]], "Zr": [[2.671, 1.954, 5.774], [8.627, 9.276, 1.329], [7.146, 8.498, 8.976], [10.315, 9.841, 6.102]]}}, "structure_relaxed_by_dft": {"cubic_cell_side_angstrom": 10.482, "positions_angstrom": {"Al": [[1.516, 10.355, 1.13], [2.458, 3.684, 8.844], [7.88, 4.875, 4.345], [7.832, 0.253, 4.421], [2.71, 5.383, 6.353], [0.82, 6.579, 7.916], [4.025, 4.64, 0.933], [7.706, 4.009, 7.932], [0.015, 8.933, 8.975], [1.514, 0.746, 8.726], [4.41, 4.534, 3.87], [5.437, 1.604, 4.796], [8.389, 5.693, 0.852], [10.122, 4.35, 2.361], [3.247, 7.082, 1.385], [10.408, 2.281, 4.359], [10.347, 3.652, 9.463], [4.266, 9.16, 5.266], [4.027, 1.762, 0.278], [2.378, 2.71, 2.412], [1.924, 5.646, 3.123], [7.274, 7.956, 5.317], [6.29, 1.238, 1.758], [10.243, 4.065, 6.32], [7.474, 2.491, 10.165], [1.15, 6.035, 0.184], [9.678, 7.101, 3.492], [4.17, 7.284, 7.716], [6.115, 5.566, 6.374], [9.481, 1.538, 1.277]], "O": [[3.572, 3.398, 10.162], [3.416, 0.717, 9.474], [3.801, 5.842, 2.536], [4.144, 0.442, 5.012], [1.201, 2.435, 9.101], [10.07, 5.005, 0.573], [2.545, 6.717, 7.686], [9.336, 2.493, 10.316], [4.158, 9.027, 7.151], [7.607, 6.601, 9.93], [5.344, 7.034, 9.033], [1.299, 9.873, 9.915], [2.671, 0.599, 7.327], [2.765, 5.016, 4.595], [0.527, 7.279, 9.57], [1.454, 10.32, 5.136], [0.202, 8.386, 4.195], [9.009, 7.265, 1.801], [1.732, 2.161, 3.909], [0.68, 2.561, 6.065], [4.397, 2.985, 4.953], [6.11, 4.853, 8.14], [6.028, 5.078, 4.447], [9.401, 3.794, 4.745], [7.814, 1.011, 0.925], [2.978, 5.877, 0.111], [10.224, 10.468, 1.394], [8.265, 6.698, 4.491], [8.311, 9.332, 5.512], [0.804, 5.458, 6.495], [6.913, 7.23, 6.912], [5.209, 9.655, 9.227], [2.03, 9.563, 2.548], [2.929, 3.734, 7.154], [7.595, 4.566, 6.236], [6.601, 8.824, 0.526], [0.171, 5.661, 3.501], [7.38, 10.122, 7.844], [7.604, 4.275, 9.922], [8.86, 8.958, 9.664], [5.575, 5.307, 0.541], [4.047, 3.391, 2.344], [6.539, 1.439, 3.447], [1.523, 4.197, 2.059], [4.451, 6.109, 6.404], [6.915, 1.251, 5.793], [0.044, 0.06, 7.908], [7.352, 2.249, 8.322], [5.15, 1.119, 7.54], [9.473, 3.984, 7.937], [1.162, 4.899, 9.142], [3.877, 8.493, 0.75], [4.902, 0.273, 1.269], [5.813, 8.663, 4.765], [9.995, 2.565, 2.558], [10.461, 8.081, 7.308], [2.922, 8.235, 4.6], [1.541, 6.919, 1.815], [2.415, 1.441, 1.211], [5.82, 2.335, 0.412], [9.454, 0.874, 4.722], [8.303, 4.776, 2.458], [7.871, 9.739, 2.969]], "Si": [[4.103, 0.004, 8.123], [6.249, 5.634, 9.611], [6.761, 1.023, 7.403], [1.69, 9.119, 4.03], [5.094, 9.399, 0.375]], "Zr": [[2.66, 1.983, 5.756], [8.519, 9.155, 1.267], [7.061, 8.38, 8.783], [10.207, 9.775, 6.065]]}}, "run_times": ["melt and quench on the learned potential PET-MAD-S 1.6 (with VASP's single points, to correct its pressure), 6 runs (97 to 102 atoms): 5,709 to 7,034 s each on 4 vCPUs (AMD EPYC).", "r²SCAN+rVV10 relaxation in VASP, 6 runs (97 to 102 atoms): 236 to 510 s each on 16 vCPUs (AMD EPYC, Intel Xeon).", "r²SCAN response to a field in VASP, 4 runs (97 to 102 atoms): 1,062 to 1,237 s each on 16 vCPUs (AMD EPYC, Intel Xeon).", "r²SCAN+rVV10 force constants in VASP, 4 runs (97 to 102 atoms): 371 to 645 s each on 16 vCPUs (AMD EPYC).", "r²SCAN+rVV10 elastic constants in VASP, 6 runs (97 to 102 atoms): 514 to 986 s each on 16 vCPUs (AMD EPYC, Intel Xeon).", "HSE06 levels in VASP, 4 runs (97 to 102 atoms): 78 to 164 s each on 16 vCPUs (AMD EPYC, Intel Xeon).", "r²SCAN optical spectrum in VASP, 4 runs (97 to 102 atoms): 243 to 668 s each on 16 vCPUs (AMD EPYC, Intel Xeon)."]}